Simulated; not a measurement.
{"formula": "Nb2Pd3S8", "space_group": "Pbam", "property": "elastic stiffness", "method": {"name": "r²SCAN, from the stresses under strains of about 1% with the atoms relaxed, at 0 K", "program": "dft", "known_error": "In our tests of r²SCAN on semiconductors and insulators without moments, the bulk modulus was typically 6% from the measured one (167 crystals), and the shear modulus 4%, mostly too high (57)."}, "notes": ["The constants are the independent ones, in Voigt's notation, with x along a and y in the plane of a and b.", "The first three moduli are a polycrystal's, as Hill's means of Reuss's and Voigt's bounds, and they give the sound speeds and the Debye temperature. The hydrostatic bulk modulus is a single crystal's, in the limit of zero pressure. The minimum conductivity is Cahill's estimate of what vibrations alone would carry in the same solid fully disordered, at high temperature, and isn't the crystal's.", "An elastically stable crystal can still have unstable vibrations."], "caution": "Some of these results are doubtful; see the notes after them.", "structure": {"cell": {"a": 10.626, "b": 14.711, "c": 3.462}, "sites": [["Pd", "2a", 0, 0, 0], ["Pd", "4g", 0.1389, 0.2751, 0], ["Nb", "4h", 0.1984, 0.8779, 0.5], ["S", "4g", 0.033, 0.8434, 0], ["S", "4g", 0.2204, -0.0008, 0], ["S", "4h", 0.0722, 0.373, 0.5], ["S", "4h", 0.2354, 0.7146, 0.5]], "relaxed_in": "r²SCAN", "starting_structure": "a calculated one from the Open Quantum Materials Database"}, "values": {"bulk_modulus_GPa": 27.5, "shear_modulus_GPa": 21.2, "young_modulus_GPa": 50.7, "poisson_ratio": 0.19, "elastically_stable": true, "elastic_constants_GPa": {"C11": 31.1, "C12": 13.4, "C13": 9.6, "C22": 44.7, "C23": 11.4, "C33": 142, "C44": 13.2, "C55": 16.7, "C66": 31.7}, "density_g_per_cm3": 4.67, "hydrostatic_bulk_modulus_GPa": 23.3, "bulk_modulus_bounds_GPa": [23.3, 31.8], "shear_modulus_bounds_GPa": [17.9, 24.5], "universal_anisotropy_index": 2.2, "bulk_over_shear_modulus": 1.3, "young_moduli_along_x_y_z_GPa": [26.8, 38.5, 137], "linear_compressibilities_along_x_y_z_per_TPa": [24.9, 13.8, 4.26], "longitudinal_sound_speed_km_per_s": 3.46, "transverse_sound_speed_km_per_s": 2.13, "mean_sound_speed_km_per_s": 2.35, "debye_temperature_K": 254, "minimum_lattice_thermal_conductivity_W_per_m_K": 0.57}, "ground_state": {"method": "r²SCAN", "program": "dft", "energy_above_hull_meV_per_atom": 0, "magnetic_order": "none"}, "notes_on_the_results": {"notes": ["The crystal is so anisotropic that its polycrystal's moduli are only a rough guide.", "The remaining notes are on the crystal's structure and ground state.", "At its size, the gap in r²SCAN is typically 20 to 40% too narrow, by our tests, and can be under half the real one."]}, "run_times": {"this_property": ["r²SCAN relaxation in a fixed cell for the elastic constants, 7 runs (26 atoms, 96 k-points): from 22 s (3 steps) to 62 s (5 steps) on 16 vCPUs (AMD EPYC), summing to 5.7 min.", "r²SCAN single point for the elastic constants (26 atoms, 96 k-points): 13 s on 16 vCPUs (AMD EPYC).", "Together these used 94 vCPU-minutes."]}}